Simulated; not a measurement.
{"formula": "YCuS2", "space_group": "P2_12_12_1", "property": "large polarons", "method": {"name": "r²SCAN, by Fröhlich's model and Feynman's solution of it, from the band masses, the Born charges and the vibrations at Γ", "program": "dft", "known_error": "In our tests on six simple semiconductors and halides, the electrons' coupling lay within 20% of the value that follows from measurements in five (listed by Devreese, arXiv:cond-mat/0004497) and was half of it in CuCl (whose measured phonon we took from memory), and holes, edges of d or f bands and compounds of Pb, Bi or Po weren't tested."}, "notes": ["Masses are in electron masses, at the polar phonons' energy from each band edge, and α is the Fröhlich coupling. The model leaves out short-range forces, which can trap a carrier whatever its α.", "Here k is in the reciprocal vectors of the cell that is given.", "The remaining notes are on the crystal's structure and ground state.", "r²SCAN puts Cu's and Ag's filled d levels too high, so such a compound's gap is typically 0.6 to 1.1 eV too narrow, and can close."], "caution": "Some of these results are doubtful; see the notes after them.", "structure": {"cell": {"a": 4.21, "b": 6.059, "c": 12.557}, "sites": [["Y", "4a", 0.2272, 0.1862, 0.1233], ["Cu", "4a", 0.008, 0.3111, 0.6287], ["S", "4a", 0.2266, 0.1127, 0.7767], ["S", "4a", 0.2331, 0.5241, 0.9804]], "relaxed_in": "r²SCAN", "starting_structure": "a calculated one from the Materials Cloud three-dimensional crystals database, as copied in the data set Massive Atomic Diversity"}, "values": {"electron_frohlich_coupling": 1.03, "electron_polaron_binding_meV": 38, "electron_polaron_mass_m_e": 0.72, "hole_frohlich_coupling": 1.5, "hole_polaron_binding_meV": 55, "hole_polaron_mass_m_e": 1.6, "mean_longitudinal_polar_phonon_meV": 36}, "ground_state": {"method": "r²SCAN", "program": "dft", "energy_above_hull_meV_per_atom": 52, "magnetic_order": "none"}, "notes_on_the_results": {"notes": ["ε∞ is 7.80 and ε₀ is 16.6, and 1/ε∞ − 1/ε₀, as a mean over directions, is 0.0680. The longitudinal polar modes that screen most lie between 31 and 44 meV.", "Electrons, at Γ: the conductivity mass is 0.59, and α uses ⟨√m⟩² = 0.61. Summed over the polar modes, α is 1.03, and with a mean phonon of 36 meV the length √(ħ/2mω) is 13.2 Å. The polaron is bound by 37.7 meV, and its mass is 0.72.", "Holes, at Γ: the conductivity mass is 1.2, and α uses ⟨√m⟩² = 1.3. Summed over the polar modes, α is 1.50, and with a mean phonon of 36 meV the length √(ħ/2mω) is 9.1 Å. The polaron is bound by 55.2 meV, and its mass is 1.6. By direction and band, the masses run from about 0.89 to 3.2 or more, so one mass stands for them only roughly. Another valley at the zone-boundary point k = (0.5, 0.5, 0), 0.10 eV further from the gap, is left out.", "With so narrow a calculated gap, ε∞ and a light band's mass can be far off, and the polarons' values with them.", "The remaining notes are on the crystal's structure and ground state.", "The crystal lies 52 meV per atom above another structure of this formula, one from the Materials Project in space group Pnma."]}, "run_times": {"this_property": ["r²SCAN DFPT Γ-point phonons, permittivity and Born charges with their ground state (16 atoms, 72 k-points, further k-points of its own for the field's response): 85 s on 16 vCPUs (AMD EPYC).", "r²SCAN single point with band energies (16 atoms, 30 k-points, bands at 56 k-points): 14 s on 16 vCPUs (Intel Xeon).", "r²SCAN single point with band energies, 3 runs (16 atoms, 30 k-points): from 14 s (bands at 10 k-points) to 19 s (bands at 14 k-points) on 4 vCPUs (AMD EPYC), summing to 51 s.", "Together these used 30 vCPU-minutes."]}}